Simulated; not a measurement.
{"formula": "Ba4BiSbO8", "space_group": "Cmmm", "property": "large polarons", "method": {"name": "r²SCAN, by Fröhlich's model and Feynman's solution of it, from the band masses, the Born charges and the vibrations at Γ", "program": "dft", "known_error": "In our tests on six simple semiconductors and halides, the electrons' coupling lay within 20% of the value that follows from measurements in five (listed by Devreese, arXiv:cond-mat/0004497) and was half of it in CuCl (whose measured phonon we took from memory), and holes, edges of d or f bands and compounds of Pb, Bi or Po weren't tested."}, "notes": ["Spin–orbit coupling is left out. Where an edge is made of the levels of Bi or Sb, other than s levels, it can change that carrier's mass severalfold, and the other values change with the mass.", "Masses are in electron masses, at the polar phonons' energy from each band edge, and α is the Fröhlich coupling. The model leaves out short-range forces, which can trap a carrier whatever its α.", "Here k is in the reciprocal vectors of the cell that is given.", "The remaining notes are on the crystal's structure and ground state.", "With spin–orbit coupling a gap in r²SCAN is usually too narrow, so it needn't be nearer the real one than the gap without."], "caution": "Some of these results are doubtful; see the notes after them.", "values": {"electron_frohlich_coupling": null, "electron_polaron_binding_meV": null, "electron_polaron_mass_m_e": null, "hole_frohlich_coupling": null, "hole_polaron_binding_meV": null, "hole_polaron_mass_m_e": null, "mean_longitudinal_polar_phonon_meV": null}, "structure": {"cell": {"a": 6.031, "b": 13.495, "c": 6.089}, "sites": [["Ba", "4i", 0, 0.355, 0], ["Ba", "4j", 0, 0.1482, 0.5], ["Bi", "2a", 0, 0, 0], ["Sb", "2c", 0.5, 0, 0.5], ["O", "4i", 0, 0.1721, 0], ["O", "4j", 0, 0.3488, 0.5], ["O", "8o", 0.2647, 0, 0.2723]], "relaxed_in": "r²SCAN", "starting_structure": "a guess, made by putting other elements into another crystal's structure, and relaxing or resizing it with learned potentials"}, "ground_state": {"method": "r²SCAN", "program": "dft", "energy_above_hull_meV_per_atom": 5, "magnetic_order": "none"}, "notes_on_the_results": {"notes": ["A vibration at Γ is imaginary, at 84i cm⁻¹, so the crystal would distort. That vibration's kinetic energy is 77% O and 23% Ba.", "ε∞ is 4.45. What follows is for the undistorted crystal, and leaves out any vibration that stays imaginary with the long wave's own field. By the others, 1/ε∞ − 1/ε₀, as a mean over directions, is 0.183. The longitudinal polar modes that screen most lie between 26 and 79 meV. One mean stands for them only roughly. Of all this, only ε∞ counts as a value.", "Electrons, at the zone-boundary point k = (0, 0, 0.5): the conductivity mass is 0.52, and α uses ⟨√m⟩² = 0.55. Summed over the polar modes, α is 2.24, and with a mean phonon of 53 meV the length √(ħ/2mω) is 11.5 Å. The polaron is bound by 121 meV, and its mass is 0.84. By direction and band, the masses run from about 0.32 to 1.0 or more, so one mass stands for them only roughly. Another valley at a point near k = (0.54, 0, 0), 0.13 eV further from the gap, is left out. None of these numbers for the electrons counts as a value, since the crystal would distort.", "Holes, at the zone-boundary point k = (0.5, 0.5, 0.5): the conductivity mass is 0.98, and α uses ⟨√m⟩² = 1.3. Summed over the polar modes, α is 3.46, and with a mean phonon of 53 meV the length √(ħ/2mω) is 7.3 Å. The polaron is bound by 193 meV, and its mass is 2.7. With the band's anisotropy, the coupling is taken to add to the polaron's mass as α = 4.17 would in a round band. By direction and band, the masses run from about 0.70 to 14 or more, so one mass stands for them only roughly. None of these numbers for the holes counts as a value, since the crystal would distort.", "The remaining notes are on the crystal's structure and ground state.", "Without spin–orbit coupling, a wide gap in r²SCAN of an oxide of Bi is typically within about 10% of the measured edge of absorption."]}, "run_times": {"this_property": ["r²SCAN DFPT Γ-point phonons, permittivity and Born charges with their ground state (14 atoms, 72 k-points, further k-points of its own for the field's response): 56 s on 16 vCPUs (Intel Xeon).", "r²SCAN single point with band energies, 4 runs (14 atoms, 36 k-points): from 10 s (bands at 7 k-points) to 23 s (bands at 56 k-points) on 4 vCPUs (Intel Xeon), summing to 57 s.", "r²SCAN single point with band energies (14 atoms, 36 k-points, bands at 91 k-points): 10 s on 16 vCPUs (Intel Xeon).", "Together these used 21 vCPU-minutes."]}}